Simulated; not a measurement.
{"formula": "C6H4N4S3", "space_group": "P2_1/c", "property": "relaxed structure and formation energy", "method": {"name": "r²SCAN+rVV10", "program": "dft", "known_error": "On molecular and organic crystals with hydrogen in our tests, none with a Hubbard U, it put 14 formation energies 0.1 eV per atom below their measured enthalpies, and made volumes 5% too small, on average. Its competing phases and elements may have used any of our builds. Put on one zero, their energies agreed within 0.13 meV per atom in nine of ten, but about one magnetic run in fifty ended in another state."}, "notes": ["The hull is built from a list of measured and predicted phases of these elements, in the same method. Most of those were relaxed by a learned potential and then loosely by DFT, which in a few left the potential's cell as it was.", "The formation energy leaves out zero-point energy, which matters with so much hydrogen.", "The cohesive energy is relative to free atoms, and not to free molecules.", "An organic compound can lie far above the hull and still keep, since its bonds change only over high barriers.", "The groups are judged by their atoms' distances, and leave out bonds to metals.", "A label such as C1 counts that element's sites, in the structure's order.", "The formation energy is relative to graphite, H₂ molecules, N₂ molecules and orthorhombic S₈.", "Our list of phases has no other structure of this formula, so none was compared.", "In a crystal of molecules, the gap in r²SCAN+rVV10 was typically 35 to 45% narrower than by G₀W₀ in our tests."], "values": {"formation_energy_eV_per_atom": 0.22, "energy_above_hull_meV_per_atom": 361, "cohesive_energy_eV_per_atom": 4.72, "band_gap_eV": 3.34, "gap_is_direct": true, "least_direct_gap_eV": 3.34, "density_g_per_cm3": 1.71, "volume_Å3_per_atom": 13.04, "magnetic_order": "none", "covalent_groups_of_non_metals_per_formula_unit": {"C6H4N4S3": 1}, "dimensions_of_bonding": 0, "is_polar": false, "nearest_neighbours_Å": {"C–H": 1.09, "C–N": 1.15, "C–S": 1.73}, "neighbours": {"C1 and C2": "1 N at 1.31 Å and 2 S at 1.73 to 1.74 Å", "C3 and C4": "2 H at 1.09 Å (109 to 110° apart), 1 C at 1.44 to 1.45 Å and 1 S at 1.82 to 1.83 Å (C–C–S 111 to 112°)", "C5 and C6": "1 N at 1.15 to 1.16 Å and 1 C at 1.44 to 1.45 Å (N–C–C 178°)", "H1, H2, H3 and H4": "1 C at 1.09 Å", "N1 and N2": "1 C at 1.31 Å and 1 N at 1.36 Å (C–N–N 112 to 113°)", "N3 and N4": "1 C at 1.15 to 1.16 Å", "S1, S2 and S3": "2 C at 1.73 to 1.83 Å (86 to 98° apart)"}, "lowest_mixture_of_other_formulas": [{"formula": "(NH4)2S5", "space_group": "P2_1/c", "share_of_atoms": 0.441, "formation_energy_eV_per_atom": -0.3, "structure_is_from": "the Materials Project"}, {"formula": "C", "share_of_atoms": 0.353}, {"formula": "N2", "space_group": "P4_2/mnm", "share_of_atoms": 0.176, "formation_energy_eV_per_atom": -0.047, "structure_is_from": "the Materials Project"}, {"formula": "S", "share_of_atoms": 0.029}], "energy_above_that_mixture_meV_per_atom": 361}, "measured": ["The calculation began from the structure of COD 2311211 (doi:10.1107/S1600536813032194).", "Measured: volume 13.61 Å³/atom (150 K, diffraction)."], "structure": {"cell": {"a": 8.421, "b": 14.011, "c": 7.743, "beta": 103.85}, "sites": [["C", "4e", 0.0598, 0.2241, 0.1404], ["C", "4e", 0.2115, 0.1345, 0.7268], ["C", "4e", 0.2073, 0.6413, 0.5619], ["C", "4e", 0.294, 0.5405, 0.131], ["C", "4e", 0.3058, -0.0007, 0.4627], ["C", "4e", 0.3191, 0.6941, 0.4824], ["H", "4e", 0.169, 0.5645, 0.1226], ["H", "4e", 0.1797, 0.682, 0.6712], ["H", "4e", 0.2623, 0.5732, 0.6134], ["H", "4e", 0.3787, 0.6003, 0.1673], ["N", "4e", 0.0151, 0.6996, 0.9364], ["N", "4e", 0.0722, 0.1183, 0.6134], ["N", "4e", 0.3158, 0.0333, 0.3299], ["N", "4e", 0.4078, 0.7345, 0.4149], ["S", "4e", 0.0196, 0.6095, 0.4004], ["S", "4e", 0.2488, 0.2461, 0.2825], ["S", "4e", 0.3565, 0.047, 0.8091]], "relaxed_in": "r²SCAN+rVV10", "before_relaxation": {"source": "a measured one from the Crystallography Open Database", "space_group": "P2_1/c", "cell": {"a": 8.53, "b": 14.21, "c": 7.88, "beta": 104.38}, "sites": [["C", "4e", 0.0573, 0.2256, 0.1364], ["C", "4e", 0.208, 0.1356, 0.7225], ["C", "4e", 0.2084, 0.642, 0.5617], ["C", "4e", 0.2914, 0.5372, 0.1312], ["C", "4e", 0.3042, 0.0016, 0.4636], ["C", "4e", 0.3206, 0.6937, 0.4832], ["H", "4e", 0.1783, 0.5567, 0.1224], ["H", "4e", 0.1828, 0.6808, 0.6558], ["H", "4e", 0.2614, 0.5836, 0.6158], ["H", "4e", 0.361, 0.5937, 0.1592], ["N", "4e", 0.0178, 0.7002, 0.9386], ["N", "4e", 0.0706, 0.1185, 0.6122], ["N", "4e", 0.3145, 0.0334, 0.3341], ["N", "4e", 0.4086, 0.7322, 0.4194], ["S", "4e", 0.0214, 0.6118, 0.4035], ["S", "4e", 0.2456, 0.2468, 0.2761], ["S", "4e", 0.3526, 0.0487, 0.8061]]}}, "notes_on_the_results": {"notes": ["DFT reaches this structure both by itself and after a learned potential has taken the relaxation's first steps. No distortion of lower symmetry was looked for, except any that an order of spins or orbitals brings, so the crystal may be unstable against one.", "The strongest bonds, judged by their lengths, form separate C₆H₄N₄S₃ groups, and the shortest contact between those is H–N at 2.21 Å. Between atoms other than H it is N–S at 3.04 Å.", "The relaxed crystal is itself among the listed phases, and the Materials Project or the COD lists a sample in its space group.", "No moments survive from a start with parallel spins.", "The band gap is direct, at the zone-boundary point k = (0.5, 0, 0). The valence bands are as high at the zone-boundary point k = (0, 0.5, 0), to within 0.01 eV. Here k is in the reciprocal axes of the conventional cell."]}, "run_times": {"relaxation_and_ground_state": ["The learned potential PET-MAD, first guess at the structure, which DFT may not use (68 atoms): 31 s on 4 vCPUs (AMD EPYC).", "r²SCAN+rVV10 single point, 2 runs (68 atoms, 12 k-points, spin-polarised): 11 to 16 s each on 16 vCPUs.", "r²SCAN+rVV10 relaxation, 5 runs (68 atoms): from 22 s (12 k-points, 2 steps) to 78 s (12 k-points, 12 steps) on 16 vCPUs (Intel Xeon), summing to 3.5 min.", "r²SCAN+rVV10 single point with band energies, 3 runs (68 atoms, 12 k-points): from 18 s (bands at 20 k-points) to 36 s (bands at 22 k-points) on 16 vCPUs, summing to 74 s.", "Together these used 85 vCPU-minutes."]}}